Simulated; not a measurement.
{"formula": "C2H10Cr2N2O7", "space_group": "C2/c", "property": "band gap", "method": {"name": "HSE06, without phonons or spin–orbit coupling, but for the values that name the coupling", "program": "dft", "known_error": "In our tests on crystals of molecules or rare-gas atoms, HSE06's gap was 2 to 4.6 eV narrower than our G₀W₀'s and 3.8 narrower than one measured band gap, though 0.3 above one edge of absorption."}, "notes": ["HSE06's band edges were sought on its k-mesh, at points where the ground state's bands lie at or near their edges, and where its own levels pointed to a narrower gap. So a place that symmetry doesn't fix is usually taken from those bands, and is only rough.", "Coordinates of k are in the reciprocal axes of the conventional cell."], "values": {"band_gap_eV": 4.24, "gap_type": "indirect", "valence_top_at": "Γ", "conduction_bottom_at": "near k = (0.28, 0, 0.35)", "least_direct_gap_eV": 4.28, "least_direct_gap_at": "near k = (0.22, 0, 0.12)", "band_gap_with_spin_orbit_eV": 4.23}, "structure": {"cell": {"a": 13.361, "b": 7.654, "c": 8.427, "beta": 109.1}, "sites": [["N", "8f", 0.1468, 0.0825, 0.2857], ["H", "8f", 0.0493, 0.0355, 0.9029], ["H", "8f", 0.0484, 0.1976, 0.4055], ["H", "8f", 0.1565, 0.0358, 0.7334], ["H", "8f", 0.1482, 0.1823, 0.2042], ["H", "8f", 0.2108, 0.0971, 0.3948], ["Cr", "8f", 0.1219, 0.4134, 0.8435], ["C", "8f", 0.0478, 0.0823, 0.3292], ["O", "4e", 0, 0.4793, 0.25], ["O", "8f", 0.1192, 0.3104, 0.0082], ["O", "8f", 0.139, 0.2777, 0.7091], ["O", "8f", 0.2139, 0.4404, 0.3923]], "relaxed_in": "r²SCAN+U+rVV10 (U = 1 eV on Cr)", "starting_structure": "a measured one from the Crystallography Open Database"}, "ground_state": {"method": "r²SCAN+U+rVV10", "program": "dft", "energy_above_hull_meV_per_atom": 317, "band_gap_eV": 3.03, "magnetic_order": "none"}, "notes_on_the_results": {"notes": ["The gap with spin–orbit coupling is HSE06's, less the 0.01 eV that the coupling takes from the gap in r²SCAN on this structure.", "The remaining notes are on the crystal's structure and ground state.", "Its volume ends 6% smaller than in the measured structure from which it began. The calculation leaves out thermal and zero-point expansion."]}, "run_times": {"this_property": ["HSE06 single point with band energies (46 atoms, 18 k-points, bands at 6 k-points): 22 s on 16 vCPUs (AMD EPYC).", "r²SCAN single point, 2 runs (46 atoms): 5 s (3×3×3 k-mesh) and 13 s (100 k-points) on 16 vCPUs (Intel Xeon).", "r²SCAN single point with band energies, 3 runs (46 atoms, 3×3×3 k-mesh): from 6 s (bands at 11 k-points) to 31 s (bands at 62 k-points) on 16 vCPUs, summing to 44 s.", "r²SCAN+SOC single point with band energies (46 atoms, 3×3×3 k-mesh, with a search for the band edges over many further k-points): 30 s on 16 vCPUs (Intel Xeon).", "Together these used 30 vCPU-minutes.", "Of these, the runs added for a hybrid functional (methods run: HSE06) used 5.9 vCPU-minutes.", "Of these, the runs added for a study of the band edges with spin–orbit coupling (methods run: r²SCAN, r²SCAN+SOC) used 25 vCPU-minutes.", "A calculation may also rest on runs that weren't added for it."]}}